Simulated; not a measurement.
{"material": "TiAl", "structure_type": "L10", "space_group": "P4/mmm (123)", "method": "Plane-wave PAW DFT, on a perfect, fully ordered crystal. r²SCAN, PBEsol and RPBE each relaxed it at 0 K within its space group, and searched its primitive cell for a lower electronic or magnetic state. Each keeps its own lattice. The main method is r²SCAN, whose lattice and moments any further method takes, with no such search. Spin–orbit coupling is left out unless it's named. The linearised Boltzmann equation was solved with harmonic phonons and their couplings from density-functional perturbation theory. It leaves out thermal expansion, anharmonicity, defects, and scattering by other electrons or by spins. A mean resistivity is that of the mean conductivity. A mean free path is the Fermi surface's ρλ over the resistivity, unless it's weighted by the current.", "lab_check": "This method missed its lab check. At room temperature the main method differed from the measured phonon-limited resistivities of 10 compounds by a factor of 1.6 on average (7 too low). Studies of one compound can differ by 70%. It differed from 16 less certain values, most of which include defects' resistance, by a factor of 1.9 on average (15 too low).", "conventional_cell_by_method": {"r²SCAN": {"a_A": 2.8119, "c_A": 4.0631}, "PBEsol": {"a_A": 2.7951, "c_A": 4.0379}, "RPBE": {"a_A": 2.8462, "c_A": 4.1058}}, "primitive_cell_in_r²SCAN": {"vectors_A": [[2.8119, 0.0, 0.0], [0.0, 2.8119, 0.0], [0.0, 0.0, 4.0631]], "fractional_sites": [["Ti", 0.5, 0.5, 0.5], ["Al", 0.0, 0.0, 0.0]]}, "by_method": {"r²SCAN": {"resistivity_uohm_cm": {"295 K": {"along a": 13.9, "along c": 25.6, "mean": 16.4}, "373 K": {"along a": 18.3, "along c": 33.3, "mean": 21.5}, "673 K": {"along a": 34.6, "along c": 61.1, "mean": 40.5}}, "at_295_K": {"mean_free_path_nm": {"along a": 6.07, "along c": 4.16}, "current_weighted_mean_free_path_nm": {"along a": 6.48, "along c": 5.87}}, "on_the_0_K_Fermi_surface": {"electron_phonon_coupling": 0.379, "transport_coupling": {"along a": 0.368, "along c": 0.624}, "log_mean_phonon_meV": 22.8, "squared_plasma_energy_eV2": {"along a": 27.1, "along c": 21.2}}}, "PBEsol": {"resistivity_uohm_cm": {"295 K": {"along a": 16.0, "along c": 29.0, "mean": 18.8}, "373 K": {"along a": 20.9, "along c": 37.5, "mean": 24.5}, "673 K": {"along a": 39.2, "along c": 67.5, "mean": 45.5}}, "at_295_K": {"mean_free_path_nm": {"along a": 5.03, "along c": 3.5}, "current_weighted_mean_free_path_nm": {"along a": 5.48, "along c": 5.12}}, "on_the_0_K_Fermi_surface": {"electron_phonon_coupling": 0.425, "transport_coupling": {"along a": 0.405, "along c": 0.703}, "log_mean_phonon_meV": 20.9, "squared_plasma_energy_eV2": {"along a": 26.0, "along c": 21.1}}}, "RPBE": {"resistivity_uohm_cm": {"295 K": {"along a": 16.5, "along c": 29.7, "mean": 19.4}, "373 K": {"along a": 21.6, "along c": 38.5, "mean": 25.3}, "673 K": {"along a": 40.4, "along c": 69.4, "mean": 47.0}}, "at_295_K": {"mean_free_path_nm": {"along a": 5.16, "along c": 3.56}, "current_weighted_mean_free_path_nm": {"along a": 5.53, "along c": 5.06}}, "on_the_0_K_Fermi_surface": {"electron_phonon_coupling": 0.395, "transport_coupling": {"along a": 0.383, "along c": 0.646}, "log_mean_phonon_meV": 20.9, "squared_plasma_energy_eV2": {"along a": 24.0, "along c": 19.3}}}}, "mean_resistivity_at_295_K": {"range_across_methods_as_percent_of_their_mean": 16.0, "over_copper's_in_the_same_functional": {"r²SCAN": 9.89, "PBEsol": 11.6, "RPBE": 10.4}}, "convergence_in_r²SCAN_at_295_K": {"meshes": {"electrons": [20, 20, 16], "phonons": [5, 5, 4], "scattering": [20, 20, 16]}, "compared_with": {"electrons": [28, 28, 24], "phonons": [7, 7, 6], "scattering": [28, 28, 24]}, "largest_change_of_the_resistivity_along_an_axis_percent": -0.1}, "run_times": ["r²SCAN relaxation of the crystal, with a search for lower electronic states, in the DFT code (2 atoms): 42 s on 16 vCPUs (AMD EPYC).", "PBEsol relaxation of the crystal, with a search for lower electronic states, in the DFT code (2 atoms): 16 s on 32 vCPUs (AMD EPYC).", "RPBE relaxation of the crystal, with a search for lower electronic states, in the DFT code (2 atoms): 16 s on 32 vCPUs (AMD EPYC).", "r²SCAN phonons and phonon-limited resistivity, in the DFT code, 3 runs (2 atoms): 156 to 422 s each on 32 vCPUs (AMD EPYC).", "PBEsol phonons and phonon-limited resistivity, in the DFT code, 2 runs (2 atoms): 93 to 120 s each on 32 vCPUs (AMD EPYC).", "RPBE phonons and phonon-limited resistivity, in the DFT code, 2 runs (2 atoms): 98 to 137 s each on 32 vCPUs (AMD EPYC)."]}